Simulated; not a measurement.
{"formula": "TaSi", "space_group": "Immm", "property": "surface energy and work function", "of": {"face": "(0 1 1)", "termination": "Si, with Ta at 0.27 Å beneath it as cut"}, "method": {"name": "r²SCAN on a slab", "program": "dft", "known_error": "In our r²SCAN tests, work functions were 0.2 eV too low on average and up to 0.7 (37 faces of 16 crystals), and five elements' mean surface energies within 21% of measurement; compounds' are untested."}, "notes": ["The surface stress is rough: in our test on one face of a metal, it went from 0.8 to 1.9 N/m with the mesh and the thickness.", "The cut breaks 12.8 Ta–Si (2.64 Å), 12.8 Ta–Ta (3.12 Å) and 6.4 Si–Si (2.38 Å) bonds per nm², for the two new faces together.", "The slab is bare and stoichiometric. A learned potential (PET-OMat) chose its cut and starting positions, from which r²SCAN relaxed it. A reconstruction may have been missed, and no other thickness was tried.", "The values leave out spin–orbit coupling."], "values": {"surface_energy_J_per_m2": 2.13, "work_function_eV": 4.62, "tensile_surface_stress_averaged_over_directions_N_per_m": 2.4, "outer_atoms_move_out_from_slab_middle_A": {"Si": 0.09}}, "structure": {"cell": {"a": 3.387, "b": 4.967, "c": 7.782}, "sites": [["Ta", "4i", 0, 0, 0.3034], ["Si", "4g", 0, 0.2393, 0]], "relaxed_in": "r²SCAN", "starting_structure": "a calculated one from the Alexandria database", "slab": {"atoms": 16, "thickness_A": 16.7, "surface_cell": {"a": 3.39, "b": 4.92, "gamma": 69.9}}}, "ground_state": {"method": "r²SCAN", "program": "dft", "energy_above_hull_meV_per_atom": 91, "magnetic_order": "none"}, "run_times": {"this_property": ["The learned potential PET-OMat, first guess at the structure, which DFT may not use (4 atoms): 10 s on 4 vCPUs (AMD EPYC).", "The learned potential PET-OMat, screening and relaxations of candidate slabs, 3 runs (at most 112 atoms): from 32 s (1 face) to 76 s (12 faces) on 16 vCPUs, summing to 2.9 min.", "r²SCAN relaxation in a fixed cell, 2 runs (cell with vacuum, 5 steps): 18 s (16 atoms, 121 k-points) and 18 s (20 atoms, 64 k-points) on 16 vCPUs (AMD EPYC).", "r²SCAN single point, 2 runs (cell with vacuum): 18 s (20 atoms, 121 k-points) and 19 s (16 atoms, 256 k-points) on 16 vCPUs (AMD EPYC).", "r²SCAN single point, 4 runs: from 15 s (4 atoms, 2,541 k-points) to 74 s (24 atoms, 121 k-points, cell with vacuum) on 4 vCPUs (Intel Xeon), summing to 2.3 min.", "r²SCAN relaxation in a fixed cell (24 atoms, 64 k-points, cell with vacuum, 6 steps): 77 s on 4 vCPUs (Intel Xeon 6975P-C).", "Together these used 80 vCPU-minutes.", "These runs were for 3 cuts of its faces together."]}}